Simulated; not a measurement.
{"formula": "Rb4PaF10", "space_group": "C2/m", "property": "band gap", "method": {"name": "HSE06, without phonons or spin–orbit coupling, but for the values that name the coupling", "program": "dft", "known_error": "We have no test on such magnets, and in our tests on 44 magnetic insulators of 3d metals HSE06 missed the measured gap by 0.7 eV on average."}, "notes": ["The least direct gap is taken within one spin.", "That is with the moments along c, and is only an estimate, since a magnet's band edges may be other states in the two methods.", "Coordinates of k are in the reciprocal axes of the conventional cell.", "The remaining notes are on the crystal's structure and ground state.", "Few compounds of Pa have been made, so a missing competing phase is likelier than usual.", "r²SCAN can choose the wrong magnetic order, or give one to a crystal that really has none."], "caution": "The crystal's structure or ground state is in some doubt; see the notes after the results.", "values": {"band_gap_eV": 3.91, "gap_type": "indirect", "valence_top_at": "zone-boundary point k = (1, 0, −0.5)", "conduction_bottom_at": "zone-boundary point k = (0.5, 0.5, 0)", "least_direct_gap_eV": 3.97, "least_direct_gap_at": "zone-boundary point k = (0.5, 0.5, −0.5)", "band_gap_with_spin_orbit_eV": 3.91, "sizes_of_the_largest_moments_within_atomic_spheres_μB": {"F": 0.48}}, "structure": {"cell": {"a": 13.986, "b": 6.019, "c": 9.731, "beta": 132.99}, "sites": [["Rb", "4i", 0.2211, 0, 0.836], ["Rb", "4i", 0.3911, 0, 0.5899], ["Pa", "2a", 0, 0, 0], ["F", "4h", 0, 0.1665, 0.5], ["F", "8j", 0.0754, 0.2125, 0.9067], ["F", "8j", 0.1615, 0.2098, 0.2396]], "relaxed_in": "r²SCAN", "starting_structure": "a calculated one from the Alexandria database"}, "ground_state": {"method": "r²SCAN", "program": "dft", "energy_above_hull_meV_per_atom": 21, "band_gap_eV": 2.05, "band_gap_with_spin_orbit_eV": 2.05, "magnetic_order": "ferromagnetic", "kind_of_order_is_decided_in_this_method": false}, "notes_on_the_results": {"notes": ["Both edges belong to the minority spin.", "Spin–orbit coupling doesn't change the gap in r²SCAN on this structure, and so is taken not to change HSE06's.", "The remaining notes are on the crystal's structure and ground state.", "The crystal's relaxation began in space group I4/m with 15 atoms in the primitive cell, and didn't keep that symmetry.", "The magnetic order is undecided, since the lowest states are too close to rank with confidence.", "The gap depends on the order: in r²SCAN and on the same k-points, another state, with opposed spins and no net moment, has a gap that is 0.06 eV wider."]}, "run_times": {"this_property": ["HSE06 single point with band energies (15 atoms, 36 k-points, bands at 8 k-points, spin-polarised): 6.0 min on 16 vCPUs (Intel Xeon)."]}}